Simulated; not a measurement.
{"formula": "Sn2P", "space_group": "Cmcm", "property": "electric field gradients and quadrupole couplings", "method": {"name": "r²SCAN", "program": "dft", "known_error": "In our tests on 74 crystals, 83 quadrupole couplings of various elements lay typically 10% from the measured ones, and within 25% four times in five, though small ones can be far off."}, "notes": ["The gradients are for atoms at rest. Vzz is the tensor's principal value of largest size. A site's number counts its element's sites in the structure's order.", "Spin–orbit coupling is left out, which can move the gradients at and beside Sn. In our tests it moved some heavy elements' by next to nothing, and Bi's in Bi₂Se₃ by over half.", "The remaining notes are on the crystal's structure and ground state.", "r²SCAN puts grey tin, the reference for Sn, about 0.1 eV per atom too far below white tin, the metal (against the real difference in Mehl et al., arXiv:2010.07168). So a metal's formation energy can be about 0.1 eV too high for each Sn atom, as our fit to measured intermetallics also finds, with a wide scatter. That changes its energy above the hull only where elemental Sn is a competing phase."], "caution": "Some of these results are doubtful; see the notes after them.", "values": {"sites": {"Sn1": {"Vzz_1e21_V_per_m2": -9.04, "asymmetry": 0.62}, "Sn2": {"Vzz_1e21_V_per_m2": -8.65, "asymmetry": 0.52}, "P": {"Vzz_1e21_V_per_m2": -3.16, "asymmetry": 0.54, "Vzz_axis": "along c (towards a neighbouring Sn)"}}}, "structure": {"cell": {"a": 3.857, "b": 12.878, "c": 5.853}, "sites": [["Sn", "4c", 0, 0.0247, 0.25], ["Sn", "4c", 0, 0.3239, 0.25], ["P", "4c", 0, 0.6745, 0.25]], "relaxed_in": "r²SCAN", "starting_structure": "a calculated one from the Alexandria database"}, "ground_state": {"method": "r²SCAN", "program": "dft", "energy_above_hull_meV_per_atom": 105, "magnetic_order": "none"}, "notes_on_the_results": {"notes": ["By Löwdin's projections, P's p orbital along the axis of Vzz holds 1.32 electrons, and the two across it 1.19 each on average. These counts move charge from anions to cations, so they compare only between sites with like neighbours, and to about 0.03 electron. In our tests an imbalance of under 0.2 electron followed the gradient poorly.", "At Sn1 and Sn2, a coarser mesh of k-points may change the gradient by up to a quarter, or by 0.04 × 10²¹ V/m² where it is small."]}, "run_times": {"this_property": ["r²SCAN single point with electric field gradients (6 atoms, 2,646 k-points): 11 s on 16 vCPUs (AMD EPYC).", "r²SCAN single point with electric field gradients (6 atoms, 1,296 k-points): 21 s on 4 vCPUs (AMD EPYC).", "r²SCAN single point (6 atoms, 648 k-points): 20 s on 4 vCPUs (AMD EPYC).", "Together these used 5.7 vCPU-minutes."]}}